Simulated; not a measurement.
{"formula": "Sr2Hf3O8", "space_group": "C2/m", "property": "point defect", "of": {"defect": "Fe on Hf's site", "site": ["Hf", "4h", 0, 0.2629, 0.5]}, "method": {"name": "r²SCAN supercell at one k-point, searched from several starting structures in PBEsol, relaxed in VASP, given its energies by single points in our DFT code, corrected for its size, and set against HSE06's band edges", "program": "VASP 6.6.1 for the supercells' structures, with our DFT code for their energies, our DFT code for the band edges and the permittivity, and pydefect 0.10.1 for the correction", "known_error": "Twenty-nine levels of Ti to Cu, nearly all in tetrahedral semiconductors, were 0.2 eV from measured ones on average, but both in gaps of over 3.5 eV were 0.8 too high; formation energies were 0.5 eV off for Schottky and Frenkel pairs, nearly all in halides, and a like calculation of neutral oxygen vacancies was 0.8 eV off. All those tests but the oxygen vacancies' had VASP's energies for the supercells, and not our DFT code's. The cells weren't relaxed again in our DFT code, which would usually change the energies only slightly. A capture's relaxation and emission peak are more sensitive to that."}, "notes": ["The remaining notes are on the crystal's structure and ground state.", "The gap in r²SCAN is typically 20 to 30% too narrow, by our tests."], "caution": "Some of these results are doubtful; see the notes after them.", "structure": {"cell": {"a": 11.859, "b": 6.515, "c": 5.451, "beta": 110.71}, "sites": [["Sr", "4i", 0.2798, 0, 0.8409], ["Hf", "2a", 0, 0, 0], ["Hf", "4h", 0, 0.2629, 0.5], ["O", "4i", 0.0961, 0, 0.4071], ["O", "4i", 0.3969, 0, 0.5445], ["O", "8j", 0.1027, 0.2169, 0.8912]], "relaxed_in": "r²SCAN", "starting_structure": "a calculated one from the Alexandria database"}, "values": {"host_band_gap_eV": 5.95, "stable_charges": [2, 1, 0, -1, -2, -3], "transition_levels": [{"charges": "+2/+1", "above_valence_band_eV": 0.42, "below_conduction_band_eV": 5.53}, {"charges": "+1/0", "above_valence_band_eV": 1.84, "below_conduction_band_eV": 4.11}, {"charges": "0/-1", "above_valence_band_eV": 2.02, "below_conduction_band_eV": 3.93}, {"charges": "-1/-2", "above_valence_band_eV": 4.06, "below_conduction_band_eV": 1.89}, {"charges": "-2/-3", "above_valence_band_eV": 5.87, "below_conduction_band_eV": 0.08}], "formation_energy_with_fermi_level_at_valence_band_top_eV": {"+2": -1.31, "+1": -0.89, "0": 0.95, "-1": 2.98, "-2": 7.03, "-3": 12.9, "-4": 19.18}, "formation_energy_with_fermi_level_in_mid_gap_eV": 0.0, "growth_for_these_energies": {"favours_the_defect": "most", "chemical_potentials_from_elements_at_0_K_eV": {"Fe": -2.57, "Hf": -9.21}, "in_equilibrium_with": ["the phases into which the crystal would decompose, in its place", "O₂ gas at 1000 K and 1 bar", "solid HfO₂ from the Materials Project", "solid Fe₂O₃ from the Materials Project"]}, "unpaired_electrons": {"+2": 4, "+1": 3, "0": 4, "-1": 5, "-2": 4, "-3": 3}, "capture_of_a_carrier": {"charge_before": 0, "captures": "electron", "zero_phonon_line_eV": 3.93, "relaxation_energy_eV": 1.27, "mean_phonon_energy_meV": 70, "huang_rhys_factor": null, "classical_barrier_to_nonradiative_capture_eV": null, "emission_peak_if_radiative_eV": 2.66, "emission_width_at_300_K_eV": 0.75}}, "ground_state": {"method": "r²SCAN", "program": "our DFT code", "energy_above_hull_meV_per_atom": 69, "magnetic_order": "none"}, "notes_on_the_results": {"notes": ["Charges from +2 to −4 were calculated, in a supercell of 65 atoms whose images lie 9.9 Å apart. There, at one mean-value k-point, away from Γ, VASP relaxed 41 defect structures with PBEsol, and then, with r²SCAN, the best at each charge that the defect held. A relaxation stops, often at its first step in the second functional, once it is predicted to gain under 4 meV more in the first or 8 meV in the second, and that gain is counted. One that runs out of steps may have up to 50 meV left. The size correction (after Kumagai and Oba) uses a static permittivity of 9.4 to 17.6 by axis. Of two sites it is on the one that is lowest at a charge of −2, by 0.22 eV in PBEsol. Its other charges were started only there, and on another site its levels may differ.", "Aligned by the mean electrostatic potential, HSE06's valence-band top lies 0.73 eV below r²SCAN's, and its conduction-band bottom 0.37 eV above r²SCAN's, whose gap is 4.86 eV with the supercell's settings. These values leave out spin–orbit coupling, which hardly changes the ground state's gap. Unless it is said below, a deep level stays put while those edges move, so its depth changes by that edge's shift.", "The formation energies and levels are from single points in our DFT code with r²SCAN, at the same k-point, on the structures that VASP relaxed: the perfect cell's and the defect's at charges of +2, +1, 0, −1, −2, −3 and −4. The elements' energies are our DFT code's too, as the chemical potentials are. The structures, the spins, the orbitals that decide which states count and the relaxation that follows a capture are VASP's. So are r²SCAN's own gap and band edges above, and the energy by which the perfect crystal traps a carrier, which therefore compares only roughly with the energies here.", "At a charge of −2, with four unpaired electrons and 92% of the atoms' spin on one Fe, it has 4 O at 1.97 to 2.11 Å, where Hf had 6 O at 2.04 to 2.21 Å (of which 2 O are now 2.81 to 2.83 Å away). At a charge of −3, with three unpaired electrons and 90% of the atoms' spin on one Fe, it has 4 O at 2.01 to 2.36 Å, where Hf had 6 O at 2.04 to 2.21 Å (of which 2 O are now 2.99 to 3.06 Å away), and lies 0.3 Å off the site, and one O atom has moved 0.9 Å away from the defect's site. At a charge of −1, with five unpaired electrons and 84% of the atoms' spin on one Fe, it has 4 O at 1.92 Å, where Hf had 6 O at 2.04 to 2.21 Å (of which 2 O are now 2.85 Å away), and lies 0.3 Å off the site. At a charge of 0, with four unpaired electrons and 86% of the atoms' spin on one Fe, it has 5 O at 1.83 to 2.32 Å, where Hf had 6 O at 2.04 to 2.21 Å (of which 1 O is now 2.45 Å away). At a charge of +1, with three unpaired electrons and 88% of the atoms' spin on one Fe, it has 6 O at 1.82 to 2.06 Å, where Hf had 6 O at 2.04 to 2.21 Å.", "These energies put the crystal 69 meV per atom above its competing phases of other formulas, so it is taken as level with them, which narrows the chemical potentials' range or fixes them.", "At a charge of 0 the defect can capture an electron from the conduction-band bottom, which frees 3.93 eV. The atoms then move, and give 1.27 eV to phonons, so the emission peaks at 2.66 eV. Of that relaxation, 0.44 eV is the correction for the cell's size, mostly for the ions' polarisation beyond it. The motion and its forces are only those within the cell. By the forces that set off that motion, the phonons' mean energy is 70 meV. That makes the band 0.70 eV wide at half its height in the cold, and 0.75 eV at 300 K. The classical barrier to capture and the Huang–Rhys factor are too sensitive to the small forces that were left on the initial structure to be given. Any error in HSE06's gap passes into these energies. Stiff modes rule the phonons' mean energy, so a Huang–Rhys factor made from it would be a lower bound. This isn't the light of a transition within Fe's own d or f shells, which wasn't calculated. The electron is taken from its band's edge, though by this method it first traps itself in this crystal, by 0.34 eV, which would lower the zero-phonon line by as much. In our tests in GaN, this method's emission peaks were 0.15 to 0.9 eV too low.", "Where Fe has a partly filled d or f shell, its levels are less sure, since r²SCAN misplaces such a shell. That near the conduction-band bottom, and at so high a charge, (−2/−3) may not lie in the gap at all, given the error of the correction for the cell's size.", "O₂ is taken as no richer than at 1000 K and 1 bar, and all else is at 0 K. With the Fermi level less than 0.89 eV above the valence-band top, or less than 2.97 eV below the conduction-band bottom, its energy is below zero, so it would form until it had pushed the Fermi level back. No growth is in equilibrium with so unstable a crystal. Its own atoms' chemical potentials are on average 0.07 eV higher than those that are used, and one element's may be many times that, which would shift the formation energies, but not the levels.", "At a charge of −4, where it isn't stable, the last carriers may be the band's own, which only so small a cell holds near the defect. The size correction reaches 2.2 eV, so the energy at a charge of −4 is less sure. The level (+2/+1) lies inside r²SCAN's own valence band, and would leave the gap if it moved with that edge to HSE06's. The level (−2/−3) lies inside r²SCAN's own conduction band, and would leave the gap if it moved with that edge to HSE06's. By this method, the last hole at a charge of +2 is bound hardly more deeply, if at all, than one that traps itself in the perfect crystal, which gains 0.79 eV with its self-interaction avoided. So it may belong or pass to the host, and that charge may not be stable. By this method, the last electron at a charge of −3 is bound hardly more deeply, if at all, than one that traps itself in the perfect crystal, which gains 0.34 eV with its self-interaction avoided. So it may belong or pass to the host, and that charge may not be stable. The charge 0 is stable by only 0.09 eV, which is within this method's error, so it may not be stable at all. Its structure at a charge of +2 isn't described here, and may differ by bonds that are broken or made. Only the nearest neighbours are listed, so longer bonds may be left out. HSE06 often makes so wide a gap too narrow, by a few tenths of an eV or, in the widest, by over 2 eV, so levels may lie further from one edge or both than is given, and one just inside the true gap may be missed. The edges' error also passes into the formation energies of charged states, and of those with a shallow or localised carrier."]}, "run_times": {"this_property": ["Our DFT code, r²SCAN single point, 9 runs: from 8 s (13 atoms, 48 k-points) to 2.9 min (65 atoms, 1 k-point, spin-polarised, charged cell) on 4 vCPUs (Intel Xeon), summing to 15 min.", "Our DFT code, HSE06 single point with band energies (13 atoms, 30 k-points, bands at 5 k-points): 40 s on 16 vCPUs (AMD EPYC).", "Our DFT code, r²SCAN single point with band energies (13 atoms, 135 k-points, bands at 4 k-points): 20 s on 4 vCPUs (Intel Xeon 6975P-C).", "Our DFT code, r²SCAN DFPT Γ-point phonons, permittivity and Born charges with their ground state (13 atoms, 48 k-points, further k-points of its own for the field's response): 5 s on one H100 GPU.", "pydefect, finite-size charge corrections, 47 runs: 1 to 3 s each on 4 vCPUs, summing to 2.0 min.", "Its runs, timed or not, include those on the perfect crystal, and any on an element, but not those behind its hull of competing phases."]}}